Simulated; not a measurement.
{"formula": "BaAu5", "space_group": "R32", "property": "plasma frequency and Fermi velocity", "method": {"name": "r²SCAN", "program": "The DFT code and BoltzTraP2 26.3.1", "known_error": "In our tests on 28 metals, its plasma frequencies missed the measured ones by 13% in the median and were mostly too high, most of all in the magnets Fe and FeSn, at 1.7 and 2.6 times the measured."}, "notes": ["BoltzTraP2 interpolated the bands from 489 irreducible k-points. The sums over the Fermi surface are at 300 K, without spin–orbit coupling. The plasma frequency is Drude's, unscreened. All electrons are taken to have one mean free path λ, which isn't calculated. Correlations that make electrons heavier are left out."], "caution": "The crystal's structure or ground state is in some doubt; see the notes after the results.", "values": {"plasma_frequency_eV": 4.09, "rms_fermi_velocity_1e5_m_per_s": 7.39, "resistivity_times_mean_free_path_1e-16_ohm_m2": 22.0, "lowest_plasma_frequency_eV": 3.75, "highest_plasma_frequency_eV": 4.7, "resistivity_times_mean_free_path_along_best_axis_1e-16_ohm_m2": 16.6, "resistivity_times_mean_free_path_along_worst_axis_1e-16_ohm_m2": 26.2}, "structure": {"cell": {"a": 6.367, "c": 11.941}, "sites": [["Ba", "3a", 0, 0, 0], ["Au", "6c", 0, 0, 0.293], ["Au", "9e", 0.252, 0, 0.5]], "relaxed_in": "r²SCAN", "starting_structure": "a guess, made by putting other elements into a known structure and scaling its cell"}, "ground_state": {"method": "r²SCAN", "program": "dft", "energy_above_hull_meV_per_atom": 200, "magnetic_order": "none"}, "notes_on_the_results": {"notes": ["The plasma frequency is 3.75 eV in the ab plane and 4.70 along c, with a root mean square of 4.09. On their own k-mesh, these sums have 0.27 states per eV and atom at the Fermi level.", "The resistivity times λ is 26.2 × 10⁻¹⁶ Ω m² in the ab plane and 16.6 along c, with a harmonic mean of 22.0.", "The remaining notes are on the crystal's structure and ground state.", "The crystal's relaxation moved far from the starting structure.", "The crystal lies 200 meV per atom above another structure of this formula, a measured one (COD 1510547) in space group P6/mmm."]}, "run_times": {"this_property": ["r²SCAN single point with band energies, 2 runs (6 atoms, 400 k-points): 35 s (bands at 77 k-points) and 57 s (bands at 189 k-points) on 4 vCPUs (Intel Xeon).", "r²SCAN single point with band energies, 3 runs (6 atoms, 400 k-points): from 15 s to 41 s (both of those: bands at 320 k-points) on 16 vCPUs, summing to 88 s.", "BoltzTraP2, band interpolation and Boltzmann transport, 3 runs (6 atoms, 4 bands): from 6 s (77 irreducible k-points) to 8 s (189 irreducible k-points) on 4 vCPUs (AMD EPYC), summing to 21 s.", "Together these used 31 vCPU-minutes."]}}